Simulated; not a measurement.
{"formula": "CaRh3As2", "space_group": "C2/m", "property": "electric field gradients and quadrupole couplings", "method": {"name": "r²SCAN", "program": "dft", "known_error": "In our tests on 74 crystals, 83 quadrupole couplings of various elements lay typically 10% from the measured ones, and within 25% four times in five, though small ones can be far off."}, "notes": ["The gradients are for atoms at rest. Vzz is the tensor's principal value of largest size. A coupling is the size of eQVzz/h, for the isotope's tabulated quadrupole moment Q (Stone, IAEA, INDC(NDS)-0833, 2021). A site's number counts its element's sites in the structure's order."], "caution": "Some of these results are doubtful; see the notes after them.", "values": {"sites": {"Ca1": {"Vzz_1e21_V_per_m2": -3.09, "asymmetry": 0.35, "isotope": "43Ca", "quadrupole_coupling_size_MHz": 3.05, "highest_NQR_line_MHz": 0.646}, "Ca2": {"Vzz_1e21_V_per_m2": -1.29, "asymmetry": 0.01, "isotope": "43Ca", "quadrupole_coupling_size_MHz": 1.27, "highest_NQR_line_MHz": 0.273}, "Rh1": {"Vzz_1e21_V_per_m2": -3.05, "asymmetry": 0.81}, "Rh2": {"Vzz_1e21_V_per_m2": -3.68, "asymmetry": 0.0}, "Rh3": {"Vzz_1e21_V_per_m2": 1.24, "asymmetry": 0.94}, "Rh4": {"Vzz_1e21_V_per_m2": -3.27, "asymmetry": 0.75}, "Rh5": {"Vzz_1e21_V_per_m2": -3.46, "asymmetry": 0.69}, "As1": {"Vzz_1e21_V_per_m2": 4.93, "asymmetry": 0.86, "Vzz_axis": "at 86° to its shortest bond (to Rh)", "isotope": "75As", "quadrupole_coupling_size_MHz": 37.0, "highest_NQR_line_MHz": 20.7}, "As2": {"Vzz_1e21_V_per_m2": 6.68, "asymmetry": 0.41, "Vzz_axis": "along b", "isotope": "75As", "quadrupole_coupling_size_MHz": 50.2, "highest_NQR_line_MHz": 25.8}, "As3": {"Vzz_1e21_V_per_m2": 6.37, "asymmetry": 0.45, "Vzz_axis": "at 89° to its shortest bond (to Rh)", "isotope": "75As", "quadrupole_coupling_size_MHz": 47.9, "highest_NQR_line_MHz": 24.7}}}, "structure": {"cell": {"a": 16.21, "b": 3.97, "c": 9.859, "beta": 107.42}, "sites": [["Ca", "2a", 0, 0, 0], ["Ca", "4i", 0.1596, 0, 0.7002], ["Rh", "2d", 0, 0.5, 0.5], ["Rh", "4i", 0.0381, 0, 0.3228], ["Rh", "4i", 0.2171, 0, 0.3963], ["Rh", "4i", 0.319, 0, 0.0384], ["Rh", "4i", 0.3751, 0, 0.7913], ["As", "4i", 0.194, 0, 0.1303], ["As", "4i", 0.362, 0, 0.5437], ["As", "4i", 0.4595, 0, 0.218]], "relaxed_in": "r²SCAN", "starting_structure": "a calculated one from the Alexandria database"}, "ground_state": {"method": "r²SCAN", "program": "dft", "energy_above_hull_meV_per_atom": 21, "magnetic_order": "none"}, "notes_on_the_results": {"notes": ["By Löwdin's projections, As1's p orbital along the axis of Vzz holds 1.18 electrons, and the two across it 1.21 each on average; As2's p orbital along the axis of Vzz holds 1.18 electrons, and the two across it 1.18 each on average; As3's p orbital along the axis of Vzz holds 1.20 electrons, and the two across it 1.18 each on average. These counts move charge from anions to cations, so they compare only between sites with like neighbours, and to about 0.03 electron. In our tests an imbalance of under 0.2 electron followed the gradient poorly.", "At Ca1, Ca2, Rh1, Rh2, Rh3, Rh4 and Rh5, a coarser mesh of k-points may change the gradient by up to a quarter, or by 0.04 × 10²¹ V/m² where it is small.", "Where the asymmetry is near 1, Vzz's sign and axis say little."]}, "run_times": {"this_property": ["r²SCAN single point with electric field gradients, 2 runs (18 atoms): 24 s (375 k-points) and 57 s (768 k-points) on 16 vCPUs (AMD EPYC).", "r²SCAN single point (18 atoms, 375 k-points): 40 s on 16 vCPUs (AMD EPYC).", "Together these used 32 vCPU-minutes."]}}